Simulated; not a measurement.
{"formula": "CuSO4", "space_group": "P2_1/m", "property": "magnetic ordering temperature, exchange couplings and magnons", "method": {"name": "r²SCAN+U+rVV10 (U = 3 eV on Cu) fit to collinear orders' energies, with a classical Monte Carlo", "program": "The DFT code and UppASD 6.0.2", "known_error": "Our tests had too few crystals with such spins to give its error."}, "notes": ["The couplings are from the energies of collinear orders, with the relaxed crystal held. 17 runs were made, in cells of up to 24 atoms. The k-meshes have 32 to 72 points.", "The magnons are from linear spin-wave theory without anisotropy.", "Without a U, this fit gave KCuF₃ five times its measured temperature, so with spins on Cu its temperatures may be far too high.", "The Curie–Weiss temperature is much rougher than an ordering temperature, and can have the wrong sign where couplings compete.", "A coupling's neighbours are the number of such pairs that an atom of its first site has, on average.", "With the same couplings, quantum spins S would have mean-field and Curie–Weiss temperatures (S + 1)/S times as large as these classical ones.", "With a U the couplings and magnons may still be too strong. Classical spins order too low, which can hide that in the temperature.", "The remaining notes are on the crystal's structure and ground state.", "In our tests on ten oxides and oxychlorides of divalent Cu, the gap in r²SCAN with a U missed measured ones by 0.4 eV on average, and was from 1.0 too narrow to 0.4 too wide.", "r²SCAN+U+rVV10 can choose the wrong magnetic order, or give one to a crystal that really has none."], "structure": {"cell": {"a": 4.679, "b": 6.72, "c": 4.65, "beta": 85.86}, "sites": [["Cu", "2a", 0, 0, 0], ["S", "2e", 0.3655, 0.25, 0.1831], ["O", "2e", 0.2336, 0.25, 0.8872], ["O", "2e", 0.6765, 0.25, 0.1598], ["O", "4f", 0.2467, 0.064, 0.3157]], "relaxed_in": "r²SCAN+U+rVV10 (U = 3 eV on Cu)", "starting_structure": "a calculated one from the Open Quantum Materials Database"}, "values": {"neel_temperature_K": 10, "mean_field_temperature_K": 20, "curie_weiss_temperature_K": -15, "model_keeps_the_order": true, "magnon_bandwidth_meV": 11, "fastest_magnon_speed_km_per_s": 5.1, "slowest_magnon_speed_km_per_s": 1.9, "mean_spins_with_what_they_induce_μB": {"Cu": 1.0}, "chief_couplings": [{"pair": "Cu–Cu", "distance_Å": 3.36, "neighbours": 2, "spins": "opposed", "J_meV": -2.16}, {"pair": "Cu–Cu", "distance_Å": 4.65, "neighbours": 2, "spins": "parallel", "J_meV": 0.04}, {"pair": "Cu–Cu", "distance_Å": 4.68, "neighbours": 2, "spins": "opposed", "J_meV": 0.02}, {"pair": "Cu–Cu", "distance_Å": 5.74, "neighbours": 4, "spins": "opposed", "J_meV": -0.06}, {"pair": "Cu–Cu", "distance_Å": 5.76, "neighbours": 4, "spins": "parallel", "J_meV": 0.13}, {"pair": "Cu–Cu", "distance_Å": 6.35, "neighbours": 2, "spins": "opposed", "J_meV": -0.03}, {"pair": "Cu–Cu", "distance_Å": 6.72, "neighbours": 2, "spins": "parallel", "J_meV": 0.03}]}, "measured": ["Measured on CuSO4 (Pnma): Curie-Weiss temperature -77.5 K.", "Measured on CuSO4 (Pnma): Néel temperature 34.5 K.", "Measured on CuSO4 (CuSO4 type, Pnma): Néel temperature 35 K."], "ground_state": {"method": "r²SCAN+U+rVV10", "program": "dft", "energy_above_hull_meV_per_atom": 107, "magnetic_order": "antiferromagnetic"}, "notes_on_the_results": {"notes": ["They are fitted to E = −Σ J e·e over pairs of unit vectors, so a positive J favours parallel spins. There are 7 couplings, out to 6.7 Å, which take in those of longer bonds. The fit misses the energies by 0.01 meV per spin, where those energies span 5.1 meV per spin.", "All of one atom's couplings add up to: Cu +5.26 meV. In such a sum each counts as positive where it favours this order. In the model, parallel spins lie 4.6 meV per spin above this order, with the structure held.", "In the model this order is stable against every small turn, so no spiral, canting or other order lies lower.", "The remaining notes are on the crystal's structure and ground state.", "The crystal lies 107 meV per atom above another structure of this formula, a measured one (COD 9009830) in space group Pnma."]}, "run_times": {"this_property": ["r²SCAN+U+rVV10 single point, 16 runs (spin-polarised): from 4 s (24 atoms, 36 k-points) to 34 s (24 atoms, 32 k-points) on 16 vCPUs, summing to 3.0 min.", "r²SCAN+U+rVV10 single point (12 atoms, 72 k-points, spin-polarised): 26 s on 4 vCPUs (Intel Xeon).", "UppASD, classical Heisenberg Monte Carlo temperature scan with the model's ground state and spin waves (4 spins and 36 couplings per cell, supercells of some thousands of spins): 19 s on 16 vCPUs (AMD EPYC).", "Together these used 56 vCPU-minutes."]}}